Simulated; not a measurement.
{"formula": "Li2PtPoO6", "space_group": "Pnn2", "property": "relaxed structure and formation energy", "method": {"name": "r²SCAN", "program": "our DFT code", "known_error": "On oxides and halides in our tests, it missed measured formation enthalpies by 0.07 eV per atom and volumes by 1% on average."}, "notes": ["A learned potential took the relaxation's first steps, and DFT finished it. No distortion of lower symmetry was looked for, except any that an order of spins or orbitals brings, so the crystal may be unstable against one.", "The values with spin–orbit coupling rest on a further run, with no atom moved. All the others leave it out. In our tests on six compounds, our DFT code and VASP differed by 0.01 eV per atom on average in the coupling's effect on the formation energy.", "The hull is built from a list of measured and predicted phases of these elements, in the same method. Most of those were relaxed by a learned potential and then loosely by DFT, which in a few left the potential's cell as it was.", "In our tests the cohesive energies of 22 transition metals missed by 0.4 eV per atom on average, and a compound carries its elements' errors in proportion.", "Without spin–orbit coupling, which lowers free atoms of Tl, Pb, Bi and Po, the cohesive energy is too high.", "The density takes Po's mass number as 209.", "A label such as Li1 counts that element's sites, in the structure's order.", "The formation energy is relative to bcc Li, fcc Pt, simple cubic Po and O₂ molecules.", "Our list of phases has no other structure of this formula, so none was compared.", "Nearly all the compounds of Po from which the hull is built are copies of like elements' compounds, so a missing competing phase is likelier than usual.", "Polonium has no stable isotope, so this crystal is radioactive."], "caution": "Some of these results are doubtful; see the notes after them.", "structure": {"cell": {"a": 4.884, "b": 5.322, "c": 8.599}, "sites": [["Li", "2a", 0, 0, 0], ["Li", "2b", 0, 0.5, 0.3954], ["Pt", "2a", 0, 0, 0.6024], ["Po", "2b", 0, 0.5, 0.79], ["O", "4c", 0.2073, 0.32, 0.6051], ["O", "4c", 0.2138, 0.8381, 0.7704], ["O", "4c", 0.2379, 0.8234, 0.4447]], "relaxed_in": "r²SCAN", "before_relaxation": {"source": "a guess, made by putting other elements into another crystal's structure, with its cell estimated from like compounds, by learned potentials and a fit to DFT's volumes", "space_group": "Pnn2", "cell": {"a": 4.892, "b": 5.323, "c": 8.588}, "sites": [["Li", "2a", 0, 0, 0], ["Li", "2b", 0, 0.5, 0.392], ["Pt", "2a", 0, 0, 0.595], ["Po", "2b", 0, 0.5, 0.7854], ["O", "4c", 0.2057, 0.3228, 0.5999], ["O", "4c", 0.214, 0.8374, 0.7634], ["O", "4c", 0.2374, 0.8204, 0.4404]]}}, "values": {"formation_energy_eV_per_atom": -1.213, "energy_above_hull_meV_per_atom": 14, "cohesive_energy_eV_per_atom": 4.02, "band_gap_eV": 0.64, "gap_is_direct": false, "least_direct_gap_eV": 0.87, "density_g_per_cm3": 7.64, "volume_Å3_per_atom": 11.17, "magnetic_order": "none", "formation_energy_with_spin_orbit_eV_per_atom": -1.154, "band_gap_with_spin_orbit_eV": 0.63, "least_direct_gap_with_spin_orbit_eV": 0.86, "dimensions_of_bonding": 3, "is_polar": true, "nearest_neighbours_Å": {"Li–O": 1.94, "Pt–O": 1.98, "Po–O": 2.07}, "neighbours": {"Li1": "6 O (2 at 1.94, 2 at 2.20 and 2 at 2.39 Å, the nearest two 125° apart) [LiO₆ octahedron, uneven bonds, angles 69 to 125°]", "Li2": "6 O (2 at 1.96, 2 at 2.12 and 2 at 2.28 Å) [LiO₆ octahedron, uneven bonds, angles 75 to 114°]", "Pt": "6 O (4 at 1.98 and 2 at 2.02 Å) [PtO₆ octahedron, angles 84 to 97°]", "Po": "6 O (2 at 2.07, 2 at 2.09 and 2 at 2.11 Å) [PoO₆ octahedron, angles 78 to 100°]", "O1 and O2": "2 Li (1 at 1.94 to 1.96 and 1 at 2.28 to 2.39 Å), 1 Pt at 1.98 Å and 1 Po at 2.09 to 2.11 Å", "O3": "1 Pt at 2.02 Å, 1 Po at 2.07 Å and 2 Li at 2.12 and 2.20 Å"}, "shortest_distances_of_other_pairs_Å": {"Li–Li": 2.6, "Pt–Po": 3.11, "Li–Pt": 3.2, "Li–Po": 3.22}, "lowest_mixture_of_other_formulas": [{"formula": "Li2PtO3", "space_group": "C2", "share_of_atoms": 0.6, "formation_energy_eV_per_atom": -1.495, "structure_is_from": "the Materials Project"}, {"formula": "PoO2", "space_group": "Pbca", "share_of_atoms": 0.3, "formation_energy_eV_per_atom": -1.09, "structure_is_by_analogy": true}, {"formula": "O2", "space_group": "C2/m", "share_of_atoms": 0.1, "formation_energy_eV_per_atom": -0.028, "structure_is_from": "the Materials Project"}], "energy_above_that_mixture_meV_per_atom": 14}, "notes_on_the_results": {"notes": ["With a gap as narrow as this crystal's, r²SCAN can put the wrong valley lowest, as it does in Ge.", "Through its 6 O, Li1 shares faces with 2 Li, edges with 1 Pt and 2 Po, and corners with 4 Pt and 2 Po. Through its 6 O, Li2 shares faces with 2 Li, edges with 2 Pt and 1 Po, and corners with 2 Pt and 4 Po. Through its 6 O, Pt shares edges with 3 Li and 2 Po, and corners with 6 Li and 2 Po. Through its 6 O, Po shares edges with 3 Li and 2 Pt, and corners with 6 Li and 2 Pt.", "The PoO₂ in the mixture lies 73 meV per atom below a measured form, which is in space group Fm-3m (COD 1534201).", "The relaxed crystal is itself among the listed phases, one built by analogy with a form of Li₂PtTeO₆.", "No moments survive from a start with parallel spins.", "The band gap is indirect, from the zone-boundary point k = (0.5, 0.5, 0.5) to Γ. The least direct gap lies at Γ. Here k is in the reciprocal axes of the conventional cell.", "Spin–orbit coupling changes the gap by at most a third, and on average narrows the direct gaps by under a third of the least one, so the bands are taken not to be inverted by it.", "In our tests on compounds of Rh, Ir, Pd, Pt or Au with oxygen or a halogen, so narrow a gap in r²SCAN was typically 45 to 65% narrower than HSE06's, which may itself be too wide."]}, "run_times": {"relaxation_and_ground_state": ["The learned potential PET-MAD, first guess at the structure, which DFT may not use (20 atoms): 17 s on 4 vCPUs (AMD EPYC).", "Our DFT code, r²SCAN single point, 4 runs (20 atoms): from 21 s (75 k-points) to 65 s (48 k-points, spin-polarised) on 4 vCPUs (Intel Xeon), summing to 3.4 min.", "Our DFT code, r²SCAN relaxation (20 atoms, 90 k-points, 10 steps): 72 s on 16 vCPUs (Intel Xeon).", "Our DFT code, r²SCAN single point with band energies (20 atoms, 108 k-points, bands at 124 k-points): 41 s on 16 vCPUs (Intel Xeon).", "Our DFT code, r²SCAN single point with band energies (20 atoms, 108 k-points, bands at 23 k-points): 53 s on 4 vCPUs (Intel Xeon).", "Our DFT code, r²SCAN+SOC single point with band energies, 2 runs (20 atoms, 75 k-points): 70 s (bands at 11 k-points) and 8.3 min (with a search for the band edges over many further k-points) on 16 vCPUs (Intel Xeon).", "Together these used 3.3 vCPU-hours."]}}